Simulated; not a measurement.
{"formula": "Rb2CrAgH6", "space_group": "P-3m1", "property": "electric field gradients and quadrupole couplings", "method": {"name": "r²SCAN", "program": "dft", "known_error": "In our tests on 74 crystals, none a known magnet or with a U, 83 quadrupole couplings lay typically 10% from the measured ones, but small ones can be far off, and in four salts with nearly degenerate d orbitals Fe's Mössbauer splittings were mostly 1.6 to 3 times too large."}, "notes": ["The gradients are for atoms at rest. Vzz is the tensor's principal value of largest size. A coupling is the size of eQVzz/h, for the isotope's tabulated quadrupole moment Q (Stone, IAEA, INDC(NDS)-0833, 2021).", "The gradients are those of the magnetic state, whose order, uneven filling of the orbitals or slight distortion can give a site a gradient or an asymmetry that the structure's symmetry forbids. Where it makes a site's atoms differ, the largest is given. An NQR line leaves out the hyperfine field of that order, which would split it.", "Our tests had no ²H.", "The remaining notes are on the crystal's structure and ground state.", "r²SCAN can choose the wrong magnetic order, or give one to a crystal that really has none."], "caution": "The crystal's structure or ground state is in some doubt; see the notes after the results.", "values": {"sites": {"Rb": {"Vzz_1e21_V_per_m2": 4.14, "asymmetry": 0.0, "Vzz_axis": "along c", "isotope": "87Rb", "quadrupole_coupling_size_MHz": 13.4, "highest_NQR_line_MHz": 6.68}, "Cr": {"Vzz_1e21_V_per_m2": -0.102, "asymmetry": 0.01, "isotope": "53Cr", "quadrupole_coupling_size_MHz": 0.369, "highest_NQR_line_MHz": 0.185}, "Ag": {"Vzz_1e21_V_per_m2": -13.3, "asymmetry": 0.0}, "H": {"Vzz_1e21_V_per_m2": 0.55, "asymmetry": 0.2, "isotope": "2H", "quadrupole_coupling_size_MHz": 0.038, "highest_NQR_line_MHz": 0.03}}}, "structure": {"cell": {"a": 6.003, "c": 5.28}, "sites": [["Rb", "2d", "1/3", "2/3", 0.2379], ["Cr", "1a", 0, 0, 0], ["Ag", "1b", 0, 0, 0.5], ["H", "6i", 0.1347, 0.8653, 0.7995]], "relaxed_in": "r²SCAN", "starting_structure": "a calculated one, made by putting other elements into a structure from the Materials Project or the Crystallography Open Database and relaxing it with the learned potential PET-OMat"}, "ground_state": {"method": "r²SCAN", "program": "dft", "energy_above_hull_meV_per_atom": 47, "magnetic_order": "antiferromagnetic"}, "notes_on_the_results": {"notes": ["The remaining notes are on the crystal's structure and ground state.", "Without a U, the gap in r²SCAN of a compound with moments on an open d shell can be several times too narrow."]}, "run_times": {"this_property": ["r²SCAN single point with electric field gradients (20 atoms, 126 k-points, spin-polarised): 26 s on 16 vCPUs (Intel Xeon)."]}}